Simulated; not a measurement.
{"formula": "LaRh3Sb", "space_group": "Cmcm", "property": "optical response and colour of a metal", "method": {"name": "r²SCAN", "program": "dft", "known_error": "In our tests on 21 metals, its reflectance near 633 nm missed the measured one by 4 percentage points in the median, but by 19 to 28 in copper, TiN and AuAl₂, and in an earlier test by 38 in VN."}, "notes": ["The spectrum is that of independent particles, without local fields or spin–orbit coupling. The free electrons' damping isn't calculated, but taken as 0.1 eV. The transitions between bands are smeared by 0.1 eV, and their lifetimes, which would smooth peaks and dips, are left out.", "A reflectance is a flat surface's at normal incidence, and the colour is that of its mirror reflection in daylight. They and ε are means over polarisations. The film is free-standing and has that mean ε, and the sunlight is AM1.5G. The sphere is far smaller than the wavelength, and a value for a range is a mean over photon energy.", "r²SCAN misplaces the f levels of La, so the transitions from or to them are unreliable.", "The lowest plasmon is taken as the first energy at which ε₁ rises through zero with an ε₂ under 2, or under 5 if that zero is sharp. The strongest peak of energy loss can lie far higher. Over 8 eV ε₁ often grazes zero, so the plasmon can be many eV wide, and another zero could have counted. Its energy hasn't been tested against measurement."], "values": {"unscreened_plasma_energy_of_free_electrons_eV": 3.29, "least_unscreened_plasma_energy_over_polarisations_eV": 2.55, "polarisation_of_plasmon_and_onset": "along c", "lowest_plasmon_eV": 11.37, "interband_onset_eV": null, "reflectance_percent": {"450 nm": 53, "550 nm": 52, "633 nm": 53, "650 nm": 53}, "permittivity_at_633_nm": {"ε1": 1.1, "ε2": 21}, "interband_ε2": {"0.5 eV": 50, "0.75 eV": 52, "1 eV": 41, "1.25 eV": 34, "1.5 eV": 26, "2 eV": 20, "3 eV": 15, "5 eV": 8.8}, "colour_CIELAB": {"L*": 78, "a*": 1, "b*": 0, "C*": 1}, "sunlight_absorbed_by_an_opaque_piece_percent": 42, "daylight_through_a_10_nm_film_percent": 23, "width_of_hyperbolic_range_eV": 0.0, "absorption_of_a_small_sphere_in_water_um2_per_um3": {"400 to 700 nm": 14, "700 to 1350 nm": 5.0}, "mean_interband_ε2_from_800_to_2500_nm": 40}, "structure": {"cell": {"a": 6.051, "b": 12.401, "c": 5.121}, "sites": [["La", "4c", 0, 0.4038, 0.25], ["Rh", "4a", 0, 0, 0], ["Rh", "8g", 0.2186, 0.1627, 0.25], ["Sb", "4c", 0, 0.8146, 0.25]], "relaxed_in": "r²SCAN", "starting_structure": "a calculated one from the Alexandria database"}, "ground_state": {"method": "r²SCAN", "program": "dft", "energy_above_hull_meV_per_atom": 73, "magnetic_order": "none"}, "notes_on_the_results": {"notes": ["The free electrons' plasma energy is 3.29 eV (3.6 along a, 2.6 along b and 3.6 along c). The plasmon is given for light polarised along c, where the crystal conducts best. That polarisation's ε₁ first rises through zero at 1.85 eV, but with an ε₂ of 19 that is too damped to count as a plasmon. The lowest zero that is sharp, or has little loss, is the plasmon at 11.37 eV.", "For light polarised along c, the ε₂ of the transitions between bands is already over 1 at 0.3 eV, the lowest energy that is looked at, so no onset is given. A clear window, in which it stays under 1 just above the plasmon, is looked for only where the plasmon lies under 5 eV.", "At 633 nm, by axis, ε is 2.7 + 18i along a, −1.3 + 25i along b and 2.0 + 19i along c. Depending on the polarisation, it reflects 49% along a, 58% along b and 52% along c, a contrast of 9 points.", "The absorption of a small sphere of it in water has no strong, clear peak between 0.5 and 5 eV, but rises to 58 μm² per μm³ by 5 eV. The sphere's plasmon needs ε₁ near −3.5 and a small ε₂.", "From 0.41 eV to 3.01 eV, ε₁ is negative for one polarisation and positive for another, and that is the widest of several such stretches. But to count as hyperbolic it has to be larger in size than ε₂ in both, and no such range is 0.05 eV wide. Within that stretch it comes nearest at 0.55 eV, where ε is −16 + 39i along a, 19 + 51i along b and −24 + 69i along c."]}, "run_times": {"this_property": ["r²SCAN single point with independent-particle optics (10 atoms, 336 k-points, 168-point k-mesh for the optics, 188 bands, k·p interpolation between the k-points): 3.1 min on 4 vCPUs (Intel Xeon)."]}}